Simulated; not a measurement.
{"material": "amorphous SiO₂/largely crystalline HfO₂ with an oxide layer of Sr, at 10.9×10¹⁴ cations/cm²", "family": "thinner and thicker dipole layers between amorphous silica and largely crystalline hafnia", "design": {"dopant": "Sr", "codopant": null, "share": 50, "cations": 12}, "added_cations_1e14_per_cm2": {"Sr": 10.88}, "method": "Learned potentials made this structure. NEP89 quenched the two films, and PET-MAD relaxed them, and then, with every mass set to 25 u, melted the middle of the stack at 5000 K, held it at 3200 K for 4.5 ps, cooled it to 1400 K in 9 ps and then to 100 K, and relaxed it. r²SCAN at 500 eV (PAW, Γ point, dipole correction) then relaxed it for up to 12 steps, towards 0.12 eV/Å. Atoms tagged 0 stayed where the potentials put them, and those tagged 2 moved as one body. The undoped stacks' and crystalline oxides' values were calculated beforehand in the DFT code, with the same PAW files. A threshold shift is the vacuum step of a blank, which is the same stack with a layer of HfO₂, less this stack's. The blank's layer has as many cations as this one. What HSE06 adds to the blank is taken from a blank with eight. No cell was tested for whether bonds still join the silica to the hafnia.", "check_against_measurements": "At this dose the method failed its check. With La, Al and Y, mean shifts from the blank were 0.37 V off, where predicting no shift gives 0.29, though the three came out in the measured order. From the stack with no layer, which wasn't the check's zero, they were 0.20 V off. The measured values were interpolated or scaled from other doses, and the other elements and quantities are unchecked at this one. Measured with Sr alone, in other stacks: the most negative of five caps of unknown dose (Kirsch et al., Applied Physics Letters, 2008), whose shifts were 0.25 to 0.6 V in size (Sivasubramani et al., VLSI Symposium 2007).", "limits": "There is no silicon channel, gate metal or fixed charge, and the layer was put at the interface by hand. The potentials have no explicit long-range electrostatics. PET-MAD's energies favour large dipoles more than r²SCAN's do, so it probably exaggerates differences between layers. The slab's free faces can set its gap. The melt's height is fixed by an assumed volume for each oxide, which the added thickness mostly repeats.", "note": "This is one small glass. Its step scatters from glass to glass by 0.6 to 1.2 V, depending on the layer, so only the mean of many is a prediction. A state's shares are as the DFT code divides it among the atoms, and another division would give other shares.", "zero_of_the_shifts": "The blank only adds HfO₂ to HfO₂, which should shift nothing, yet its vacuum step lies 0.41 ± 0.05 V from that of the stack with no layer, for an unknown cause. So the zero of these shifts is unsure by about that much, and those from the blank were mostly more negative than the measured ones.", "threshold_shift_of_all_cells_V": {"mean": -1.608, "standard_error": 0.092, "cells": 128, "mean_from_the_stack_with_no_layer": -1.198}, "r2SCAN": {"vacuum_step_hafnia_less_silica_eV": 0.275, "slab_gap_eV": 3.584, "highest_filled_state_shares": {"O": 0.95, "Si": 0.0, "Hf": 0.05, "Sr": 0.0}, "lowest_empty_state_shares": {"O": 0.63, "Si": 0.12, "Hf": 0.04, "Sr": 0.2}, "threshold_shift_V": -1.421, "largest_force_left_eV_per_angstrom": 0.087, "dopants": {"Sr": {"effective_coordination_number": 5.82, "oxygen_bond_angstrom": 2.56, "share_of_its_oxygens_on_Si": 0.24, "share_of_its_oxygens_on_Hf": 0.78}}, "Si_O_Si_bridges": 45, "oxygens_on_one_Si": 6, "O_O_bonds": 0}, "structure_from_the_learned_potentials": {"cell_angstrom": [10.5, 10.5, 30.0], "elements": "O Si Si O O Si Si O O Si O O Si O O O O O Si O O O O O O O O O Si O O Si O O O Si Si O O O Si O O O Si O O Si O O Si Si Si O Si O O O O Si O O Si Si Si O Si Si O O O O O O Hf O Hf Hf O O O O Hf Hf O Hf O O O O O O Hf Hf O O Hf Hf O O Hf O O Hf Hf O O O O Hf Hf O O Hf O O Hf O O O O O Hf O O Hf O Hf O Hf O O O O Hf O O O Hf O O O O Hf O Sr O O O Sr O O Sr O O O Sr O Sr Sr O Sr Sr Sr Sr Sr O Sr", "tags": "011101000001011010001111010101010000000011110111101000111001010111011001112211222121221112221211221122122221111211211122121212111222221211221121111111111111111111111111", "positions_angstrom": [[0.079, 10.281, 7.544], [8.36, 4.372, 13.0], [7.328, 5.669, 10.584], [1.038, 3.52, 9.713], [1.404, 2.57, 7.341], [6.688, 2.96, 9.0], [5.028, 10.358, 6.909], [2.867, 2.865, 5.23], [10.083, 4.404, 7.564], [9.795, 4.608, 5.953], [2.537, 8.238, 8.313], [7.42, 1.864, 10.015], [1.362, 2.436, 5.719], [9.131, 8.773, 11.345], [4.496, 0.249, 10.808], [9.0, 10.304, 5.385], [7.822, 6.964, 9.766], [5.268, 10.115, 8.488], [1.043, 3.939, 8.14], [8.203, 4.44, 5.601], [8.591, 9.133, 8.797], [5.916, 6.128, 11.251], [1.058, 2.49, 12.398], [0.812, 9.076, 9.915], [4.459, 1.349, 6.605], [0.635, 10.219, 12.368], [0.972, 0.906, 5.329], [4.61, 8.088, 9.926], [0.024, 10.211, 5.907], [2.05, 4.714, 11.774], [4.045, 9.175, 6.376], [4.612, 1.907, 10.666], [6.815, 3.069, 7.385], [0.403, 8.743, 5.386], [2.076, 5.134, 7.746], [9.358, 0.05, 8.597], [3.682, 5.298, 7.967], [0.218, 3.483, 5.192], [10.279, 6.094, 5.503], [7.656, 1.917, 5.266], [4.549, 6.624, 10.584], [1.523, 6.796, 13.199], [8.334, 2.918, 12.2], [3.132, 2.418, 10.973], [0.621, 7.326, 6.126], [4.039, 5.492, 9.539], [8.383, 5.45, 11.765], [5.254, 9.551, 9.969], [6.698, 9.277, 10.65], [2.228, 7.192, 5.915], [10.408, 9.791, 11.044], [4.264, 2.882, 6.076], [7.805, 0.562, 6.13], [8.265, 0.832, 7.676], [7.247, 1.826, 11.669], [5.134, 2.515, 9.283], [7.077, 4.418, 9.6], [6.435, 10.212, 6.126], [4.238, 3.925, 7.334], [1.938, 6.331, 11.707], [4.31, 6.599, 7.214], [1.284, 6.669, 10.236], [3.308, 7.849, 6.924], [1.715, 3.243, 11.166], [1.149, 7.798, 9.015], [9.808, 0.546, 10.085], [7.058, 3.302, 5.814], [8.052, 8.506, 10.16], [3.496, 6.829, 11.78], [5.545, 3.432, 5.197], [0.199, 7.421, 7.71], [9.639, 4.46, 13.913], [6.414, 6.842, 20.232], [2.475, 8.237, 16.126], [4.126, 3.8, 23.282], [0.244, 3.802, 24.756], [8.05, 5.648, 20.568], [4.785, 5.546, 20.378], [5.541, 5.554, 22.799], [3.012, 5.549, 22.994], [2.686, 0.298, 24.805], [4.46, 0.326, 21.157], [6.79, 2.049, 24.383], [7.187, 3.849, 17.951], [8.263, 5.55, 22.994], [6.79, 9.048, 24.383], [0.913, 6.75, 18.432], [8.906, 2.71, 18.412], [6.36, 4.168, 19.943], [7.935, 7.298, 24.806], [5.495, 3.802, 24.754], [5.539, 2.052, 22.797], [3.162, 7.423, 14.464], [1.541, 9.047, 24.384], [2.758, 5.675, 15.841], [8.367, 5.572, 18.63], [1.54, 5.548, 24.385], [4.127, 7.3, 23.284], [0.021, 0.778, 18.916], [6.192, 2.217, 17.335], [1.54, 2.049, 24.382], [0.245, 0.302, 24.756], [6.313, 10.142, 16.184], [9.378, 3.8, 23.282], [9.377, 7.301, 23.283], [0.244, 7.304, 24.759], [0.29, 2.053, 22.799], [7.097, 1.427, 19.945], [9.297, 0.258, 21.204], [4.035, 9.043, 20.083], [2.659, 6.737, 17.586], [3.013, 9.048, 22.994], [9.195, 7.176, 21.091], [6.506, 5.554, 15.338], [7.936, 0.298, 24.805], [3.379, 5.307, 18.975], [9.508, 2.009, 20.298], [9.173, 3.94, 21.092], [2.685, 7.296, 24.807], [3.012, 2.051, 22.993], [3.905, 7.284, 21.122], [8.262, 9.05, 22.994], [10.398, 1.993, 17.165], [2.686, 3.799, 24.808], [1.966, 1.386, 17.375], [9.376, 0.3, 23.281], [0.976, 2.75, 20.13], [5.322, 2.138, 20.589], [4.162, 3.815, 21.222], [4.126, 0.3, 23.282], [5.494, 0.304, 24.755], [0.292, 5.554, 22.8], [8.263, 2.051, 22.993], [5.494, 7.303, 24.758], [6.998, 0.352, 17.953], [0.291, 9.053, 22.798], [3.934, 9.202, 14.016], [5.047, 6.758, 14.562], [6.791, 5.548, 24.384], [5.541, 9.053, 22.8], [4.063, 7.937, 18.382], [3.926, 2.068, 19.153], [7.936, 3.798, 24.807], [2.071, 1.28, 19.344], [5.55, 9.88, 18.93], [9.781, 5.702, 16.58], [7.668, 7.058, 15.61], [8.209, 9.403, 18.557], [0.656, 3.662, 16.473], [1.23, 5.096, 20.518], [2.276, 9.793, 19.714], [6.893, 4.406, 13.705], [10.423, 8.905, 19.722], [9.303, 1.153, 15.835], [3.898, 1.887, 14.951], [5.69, 5.153, 17.151], [7.253, 9.411, 20.868], [7.9, 4.21, 16.163], [6.608, 7.616, 17.867], [6.447, 8.819, 14.114], [7.445, 0.618, 12.707], [6.32, 1.983, 14.886], [2.899, 0.636, 13.051], [3.78, 10.282, 16.472], [3.568, 3.385, 17.011], [1.459, 4.246, 14.27], [5.655, 2.313, 11.857], [9.737, 1.345, 13.538]]}, "structure_after_r2SCAN": {"cell_angstrom": [10.5, 10.5, 30.0], "elements": "O Si Si O O Si Si O O Si O O Si O O O O O Si O O O O O O O O O Si O O Si O O O Si Si O O O Si O O O Si O O Si O O Si Si Si O Si O O O O Si O O Si Si Si O Si Si O O O O O O Hf O Hf Hf O O O O Hf Hf O Hf O O O O O O Hf Hf O O Hf Hf O O Hf O O Hf Hf O O O O Hf Hf O O Hf O O Hf O O O O O Hf O O Hf O Hf O Hf O O O O Hf O O O Hf O O O O Hf O Sr O O O Sr O O Sr O O O Sr O Sr Sr O Sr Sr Sr Sr Sr O Sr", "tags": "011101000001011010001111010101010000000011110111101000111001010111011001112211222121221112221211221122122221111211211122121212111222221211221121111111111111111111111111", "positions_angstrom": [[0.079, 10.281, 7.544], [8.031, 4.533, 13.03], [7.177, 5.722, 10.504], [0.922, 3.537, 9.692], [1.404, 2.57, 7.341], [6.567, 3.016, 8.998], [5.028, 10.358, 6.909], [2.867, 2.865, 5.23], [10.083, 4.404, 7.564], [9.795, 4.608, 5.953], [2.537, 8.238, 8.313], [7.35, 2.049, 10.098], [1.362, 2.436, 5.719], [9.072, 8.744, 11.287], [4.405, 0.296, 10.784], [9.0, 10.304, 5.385], [7.736, 6.982, 9.678], [5.268, 10.115, 8.488], [1.043, 3.939, 8.14], [8.203, 4.44, 5.601], [8.582, 9.135, 8.758], [5.829, 6.263, 11.234], [0.749, 2.486, 12.327], [0.817, 9.059, 9.915], [4.459, 1.349, 6.605], [0.547, 10.145, 12.369], [0.972, 0.906, 5.329], [4.443, 8.172, 10.022], [0.024, 10.211, 5.907], [1.827, 4.708, 11.814], [4.045, 9.175, 6.376], [4.444, 1.95, 10.643], [6.815, 3.069, 7.385], [0.403, 8.743, 5.386], [2.076, 5.134, 7.746], [9.358, 0.05, 8.597], [3.682, 5.298, 7.967], [0.218, 3.483, 5.192], [10.279, 6.094, 5.503], [7.656, 1.917, 5.266], [4.418, 6.674, 10.61], [1.18, 6.918, 13.013], [8.042, 2.94, 12.513], [2.946, 2.436, 10.942], [0.621, 7.326, 6.126], [3.987, 5.527, 9.536], [8.252, 5.337, 11.61], [5.179, 9.587, 9.98], [6.641, 9.284, 10.584], [2.228, 7.192, 5.915], [10.366, 9.735, 11.023], [4.264, 2.882, 6.076], [7.805, 0.562, 6.13], [8.265, 0.832, 7.676], [7.025, 1.925, 11.732], [5.03, 2.488, 9.253], [6.796, 4.538, 9.48], [6.435, 10.212, 6.126], [4.238, 3.925, 7.334], [1.762, 6.32, 11.652], [4.31, 6.599, 7.214], [1.207, 6.608, 10.138], [3.308, 7.849, 6.924], [1.515, 3.251, 11.171], [1.141, 7.79, 9.0], [9.788, 0.522, 10.086], [7.058, 3.302, 5.814], [7.988, 8.51, 10.102], [3.325, 6.77, 11.771], [5.545, 3.432, 5.197], [0.199, 7.421, 7.71], [9.212, 4.869, 14.013], [5.598, 6.992, 20.095], [1.82, 8.444, 16.023], [3.185, 3.966, 23.122], [-0.697, 3.968, 24.597], [7.234, 5.789, 20.443], [3.97, 5.711, 20.246], [4.6, 5.721, 22.64], [2.071, 5.716, 22.834], [1.745, 0.464, 24.645], [3.39, 0.567, 20.965], [5.849, 2.215, 24.223], [6.482, 3.995, 17.862], [7.322, 5.716, 22.835], [5.85, 9.214, 24.223], [0.165, 6.93, 18.312], [8.147, 2.748, 18.303], [5.547, 4.313, 19.832], [6.994, 7.464, 24.646], [4.554, 3.969, 24.595], [4.598, 2.218, 22.637], [2.602, 7.594, 14.427], [0.6, 9.213, 24.224], [2.122, 5.877, 15.731], [7.631, 5.69, 18.526], [0.6, 5.714, 24.225], [3.186, 7.466, 23.124], [-0.654, 0.919, 18.848], [5.461, 2.383, 17.243], [0.599, 2.215, 24.223], [-0.696, 0.468, 24.596], [5.678, 10.353, 16.12], [8.437, 3.966, 23.123], [8.436, 7.467, 23.123], [-0.697, 7.47, 24.599], [-0.651, 2.219, 22.639], [6.236, 1.567, 19.87], [8.439, 0.405, 21.048], [3.233, 9.18, 19.974], [1.918, 6.926, 17.477], [2.072, 9.215, 22.835], [8.28, 7.388, 20.946], [5.929, 5.693, 15.216], [6.995, 0.464, 24.645], [2.618, 5.449, 18.795], [8.824, 2.15, 20.209], [8.345, 4.08, 20.941], [1.744, 7.462, 24.647], [2.071, 2.217, 22.834], [3.008, 7.41, 20.972], [7.321, 9.216, 22.835], [9.766, 2.141, 17.1], [1.746, 3.965, 24.648], [1.291, 1.512, 17.299], [8.435, 0.466, 23.122], [0.279, 2.891, 20.023], [4.494, 2.337, 20.477], [3.271, 3.996, 21.06], [3.185, 0.466, 23.122], [4.553, 0.47, 24.595], [-0.649, 5.72, 22.64], [7.322, 2.217, 22.833], [4.553, 7.469, 24.598], [6.234, 0.544, 17.963], [-0.65, 9.219, 22.639], [3.468, 9.351, 14.02], [4.474, 6.911, 14.538], [5.85, 5.714, 24.224], [4.6, 9.219, 22.64], [3.363, 8.043, 18.291], [3.207, 2.26, 18.971], [6.996, 3.964, 24.647], [1.4, 1.393, 19.28], [4.758, 10.033, 18.839], [9.131, 5.83, 16.483], [7.066, 7.188, 15.572], [7.449, 9.572, 18.448], [0.052, 3.829, 16.492], [0.482, 5.254, 20.411], [1.505, 9.852, 19.438], [6.501, 4.716, 13.522], [9.638, 9.057, 19.589], [8.826, 1.321, 15.653], [3.359, 2.117, 14.864], [5.06, 5.306, 17.012], [6.462, 9.443, 20.71], [7.215, 4.237, 16.036], [5.855, 7.775, 17.742], [5.921, 8.982, 14.161], [7.142, 0.602, 12.618], [5.906, 2.155, 14.89], [2.639, 0.792, 13.0], [3.142, 10.492, 16.421], [2.964, 3.574, 16.95], [0.973, 4.276, 14.277], [5.438, 2.43, 11.842], [9.444, 1.094, 13.462]]}, "run_times": ["melt and quench of 2 cells with the learned potential PET-MAD, 64 runs (168 atoms): 3,206 to 5,577 s each on 4 vCPUs (AMD EPYC, Intel Xeon).", "r²SCAN relaxation, 128 runs (168 atoms): 98 to 1,326 s each on 16 vCPUs (AMD EPYC, Intel Xeon).", "HSE06 single point, 4 runs (168 atoms): 426 to 1,154 s each on 16 vCPUs (AMD EPYC, Intel Xeon)."]}